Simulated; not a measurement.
{"formula": "SrCa12Ag6", "space_group": "Im-3", "property": "relaxed structure and formation energy", "method": {"name": "r²SCAN", "program": "dft", "known_error": "On alloys and other crystals with few anions or none in our tests, it missed measured formation enthalpies by 0.05 eV per atom and volumes by 1.5% on average. Its competing phases and elements may have used any of our builds. Put on one zero, their energies agreed within 0.13 meV per atom in nine of ten, but about one magnetic run in fifty ended in another state."}, "notes": ["A learned potential took the relaxation's first steps, and DFT finished it. No distortion of lower symmetry was looked for, except any that an order of spins or orbitals brings, so the crystal may be unstable against one.", "The hull is built from a list of measured and predicted phases of these elements, in the same method. Most of those were relaxed by a learned potential and then loosely by DFT, which in a few left the potential's cell as it was.", "In our tests the cohesive energies of 22 transition metals missed by 0.4 eV per atom on average, and a compound carries its elements' errors in proportion.", "The states at the Fermi level are averaged over about 0.1 eV.", "The formation energy is relative to fcc Sr (ferromagnetic in r²SCAN, unlike the real metal; the moments lower that metal by about 8 meV per Sr atom), fcc Ca and fcc Ag.", "Our list of phases has no other structure of this formula, so none was compared."], "values": {"formation_energy_eV_per_atom": -0.151, "energy_above_hull_meV_per_atom": 67, "cohesive_energy_eV_per_atom": 2.47, "band_gap_eV": 0.0, "states_at_fermi_level_per_eV_per_atom": 0.63, "unenhanced_sommerfeld_coefficient_mJ_per_K2_per_mol_of_atoms": 1.5, "density_g_per_cm3": 3.12, "volume_Å3_per_atom": 34.07, "magnetic_order": "none", "dimensions_of_bonding": 3, "is_polar": false, "nearest_neighbours_Å": {"Ag–Ag": 2.72, "Ca–Ag": 2.96, "Sr–Ca": 3.9}, "neighbours": {"Sr": "12 Ca at 3.90 Å [icosahedron]", "Ca": "3 Ag (1 at 2.96 and 2 at 3.21 Å) and 1 Sr at 3.90 Å", "Ag": "1 Ag at 2.72 Å and 6 Ca (2 at 2.96 and 4 at 3.21 Å)"}, "lowest_mixture_of_other_formulas": [{"formula": "Ca5Ag3", "space_group": "I4/mcm", "share_of_atoms": 0.632, "formation_energy_eV_per_atom": -0.257, "structure_is_from": "the Materials Project"}, {"formula": "Ca3Ag", "space_group": "Pnma", "share_of_atoms": 0.316, "formation_energy_eV_per_atom": -0.178, "structure_is_by_analogy": true}, {"formula": "Sr", "share_of_atoms": 0.053}], "energy_above_that_mixture_meV_per_atom": 67}, "structure": {"cell": {"a": 10.898}, "sites": [["Sr", "2a", 0, 0, 0], ["Ca", "24g", 0, 0.1842, 0.3073], ["Ag", "12e", 0.1249, 0, 0.5]], "relaxed_in": "r²SCAN", "before_relaxation": {"source": "a calculated one from the Alexandria database", "space_group": "Im-3", "cell": {"a": 10.881}, "sites": [["Sr", "2a", 0, 0, 0], ["Ca", "24g", 0, 0.1843, 0.3032], ["Ag", "12e", 0.1269, 0, 0.5]]}}, "notes_on_the_results": {"notes": ["No lower state came from starting with parallel spins."]}, "run_times": {"relaxation_and_ground_state": ["The learned potential PET-MAD, first guess at the structure, which DFT may not use (19 atoms): 12 s on 4 vCPUs (Intel Xeon).", "r²SCAN single point, 2 runs (19 atoms): 22 s (4×4×4 k-mesh, light settings) and 70 s (3×3×3 k-mesh, spin-polarised) on 4 vCPUs (Intel Xeon).", "r²SCAN single point, 3 runs (19 atoms): from 7 s (4×4×4 k-mesh, spin-polarised, light settings) to 22 s (6×6×6 k-mesh) on 16 vCPUs, summing to 48 s.", "r²SCAN relaxation (19 atoms, 4×4×4 k-mesh, 4 steps): 16 s on 16 vCPUs (Intel Xeon).", "r²SCAN single point with band energies (19 atoms, 5×5×5 k-mesh, bands at 38 k-points): 9 s on 16 vCPUs (AMD EPYC).", "Together these used 26 vCPU-minutes."]}}